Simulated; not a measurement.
{"formula": "Cu2ZnSiS4", "space_group": "I-42m", "property": "point defect", "of": {"defect": "Cu vacancy"}, "method": {"name": "r²SCAN supercell at one k-point, searched from several starting structures in PBEsol, corrected for its size, and set against HSE06's band edges", "program": "VASP 6.6.1, with our DFT code for the band edges and the permittivity, and pydefect 0.10.1 for the correction"}, "notes": ["Charges from +1 to −1 were calculated, in a supercell of 48 atoms whose images lie 9.8 Å apart. There, at one mean-value k-point, away from Γ, VASP relaxed six defect structures with PBEsol, and then, with r²SCAN, the best at each charge that the defect held. A relaxation stops, often at its first step in the second functional, once it is predicted to gain under 4 meV more in the first or 8 meV in the second, and that gain is counted. One that runs out of steps may have up to 50 meV left. The size correction (after Kumagai and Oba) uses a static permittivity of 8.4 to 9.4 by axis.", "The remaining notes are on the crystal's structure and ground state.", "r²SCAN puts Cu's and Ag's filled d levels too high, so such a compound's gap is typically 0.6 to 1.1 eV too narrow, and can close."], "caution": "Some of these results are doubtful; see the notes after them.", "structure": {"cell": {"a": 5.225, "c": 10.486}, "sites": [["Cu", "4d", 0, 0.5, 0.25], ["Zn", "2a", 0, 0, 0], ["Si", "2b", 0, 0, 0.5], ["S", "8i", 0.2333, 0.2333, 0.3772]], "relaxed_in": "r²SCAN", "starting_structure": "a calculated one from the Alexandria database"}, "values": {"host_band_gap_eV": 2.54, "stable_charges": [0, -1], "transition_levels": [{"charges": "0/-1", "above_valence_band_eV": 0.15, "below_conduction_band_eV": 2.39, "kind": "shallow acceptor"}], "formation_energy_with_fermi_level_at_valence_band_top_eV": {"0": 0.92, "-1": 1.07}, "formation_energy_with_fermi_level_in_mid_gap_eV": -0.2, "growth_for_these_energies": {"favours_the_defect": "most", "chemical_potentials_from_elements_at_0_K_eV": {"Cu": -0.31}, "in_equilibrium_with": ["solid SiS₂ from the Materials Project", "solid ZnS from the Materials Project", "solid Cu₃SiS₄ from Alexandria"]}, "opposite_growth": {"chemical_potentials_from_elements_at_0_K_eV": {"Cu": 0.0}, "in_equilibrium_with": ["elemental Cu"], "adds_to_formation_energy_eV": 0.31}}, "ground_state": {"method": "r²SCAN", "program": "our DFT code", "energy_above_hull_meV_per_atom": 0, "magnetic_order": "none"}, "notes_on_the_results": {"notes": ["Aligned by the mean electrostatic potential, HSE06's valence-band top lies 0.73 eV below r²SCAN's, and its conduction-band bottom 0.15 eV above r²SCAN's, whose gap is 1.67 eV with the supercell's settings. Unless it is said below, a deep level stays put while those edges move, so its depth changes by that edge's shift.", "The level (0/−1) is shallow: no deeper state of its hole was found by a search that began in PBEsol, and a hydrogen-like model with a calculated band mass of 0.88 free-electron masses binds it by roughly 0.15 eV.", "At a charge of −1, its 4 nearest S (at first 2.28 Å away) move about 0.05 Å inwards.", "With the Fermi level less than 1.48 eV below the conduction-band bottom its energy is below zero, so it would form until it had pushed the Fermi level back.", "HSE06 often makes so wide a gap too narrow, by a few tenths of an eV or, in the widest, by over 2 eV, so levels may lie further from one edge or both than is given, and one just inside the true gap may be missed. The edges' error also passes into the formation energies of charged states, and of those with a shallow or localised carrier.", "Another form of this crystal is 4 meV per atom lower, so this one may be unstable to a distortion that this supercell can't hold."], "on_the_method": {"known_error": "This sort of defect wasn't checked systematically, but donors' levels deeper than 0.1 eV were 0.4 eV from measured ones on average, and anion vacancies' 0.6 eV; formation energies were 0.5 eV off for Schottky and Frenkel pairs, nearly all in halides, and a like calculation of neutral oxygen vacancies was 0.8 eV off."}}, "run_times": {"this_property": ["Our DFT code, r²SCAN single point (8 atoms, 75 k-points): 6 s on 4 vCPUs (AMD EPYC).", "Our DFT code, HSE06 single point with band energies (8 atoms, 75 k-points, bands at 3 k-points): 46 s on 16 vCPUs (AMD EPYC).", "Our DFT code, r²SCAN single point with band energies (8 atoms, 147 k-points, bands at 4 k-points): 6 s on 4 vCPUs (AMD EPYC).", "Our DFT code, r²SCAN DFPT Γ-point phonons, permittivity and Born charges with their ground state (8 atoms, 5×5×5 k-mesh, further k-points of its own for the field's response): 24 s on 16 vCPUs (AMD EPYC).", "pydefect, finite-size charge corrections, 5 runs: 2 s each on 4 vCPUs (AMD EPYC), summing to 10 s.", "Its runs, timed or not, include those on the perfect crystal, and any on an element, but not those behind its hull of competing phases."]}}